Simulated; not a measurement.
{"formula": "C10H5FO3", "space_group": "P-1", "property": "band gap under pressure", "method": {"name": "r²SCAN+rVV10, from cells of slightly less and more volume with the shape and atoms relaxed, at 0 K", "program": "dft", "known_error": "In our tests of r²SCAN on nine mostly stiff crystals without moments, the gap's dE/d ln V was on average 1.0 eV from the measured one and its dE/dP 7 meV per GPa, though a soft crystal's error per GPa can be many times that."}, "notes": ["Its molecules, chains or layers are only weakly bound to one another, so the modulus, and any slope per GPa, is rough.", "The remaining notes are on the crystal's structure and ground state.", "In a crystal of molecules, the gap in r²SCAN+rVV10 was typically 35 to 45% narrower than by G₀W₀ in our tests."], "caution": "Some of these results are doubtful; see the notes after them.", "structure": {"cell": {"a": 5.577, "b": 8.312, "c": 8.821, "alpha": 112.1, "beta": 99.33, "gamma": 96.11}, "sites": [["C", "2i", 0.0277, 0.214, 0.475], ["C", "2i", 0.0414, 0.911, 0.6966], ["C", "2i", 0.0855, 0.5386, 0.3075], ["C", "2i", 0.0969, 0.9479, 0.2235], ["C", "2i", 0.1264, 0.4662, 0.8002], ["C", "2i", 0.1318, 0.666, 0.4702], ["C", "2i", 0.2392, 0.2251, 0.5919], ["C", "2i", 0.2493, 0.9071, 0.7989], ["C", "2i", 0.2896, 0.3502, 0.7548], ["C", "2i", 0.4068, 0.7816, 0.7405], ["H", "2i", 0.009, 0.865, 0.0903], ["H", "2i", 0.2095, 0.4462, 0.2687], ["H", "2i", 0.306, 1.0027, 0.928], ["H", "2i", 0.3637, 0.134, 0.554], ["H", "2i", 0.4528, 0.3588, 0.8447], ["O", "2i", 0.286, 0.9207, 0.2911], ["O", "2i", 0.3408, 0.6669, 0.5749], ["O", "2i", 0.4052, 0.2306, 0.1758], ["F", "2i", 0.1798, 0.5918, 0.9573]], "relaxed_in": "r²SCAN+rVV10", "starting_structure": "a measured one from the Crystallography Open Database"}, "values": {"gap_slope_with_pressure_meV_per_GPa": -68.2, "gap_slope_with_log_volume_eV": 0.96, "least_direct_gap_slope_with_log_volume_eV": 0.8, "hydrostatic_bulk_modulus_GPa": 14.2}, "ground_state": {"method": "r²SCAN+rVV10", "program": "dft", "energy_above_hull_meV_per_atom": 298, "band_gap_eV": 2.14, "magnetic_order": "none"}, "notes_on_the_results": {"notes": ["With 2% less and more volume (steps of 0.02 in ln V), and the shape and atoms relaxed, the pressure changes by +0.31 and −0.26 GPa, which is a bulk modulus of 14.2 GPa. Each 1% of volume changes a by 0.23%, b by 0.38% and c by 0.62%, and the angles too.", "The r²SCAN+rVV10 gap changes by −20 meV when squeezed and by +19 meV when stretched, so dE/d ln V is 0.96 eV and dE/dP is −68.2 meV per GPa.", "The least direct gap changes by −16 meV when squeezed and by +16 meV when stretched, so its dE/d ln V is 0.80 eV and its dE/dP is −56.4 meV per GPa.", "A slope of under 1 eV in the volume is within the method's error, so even its sign is unsure.", "The remaining notes are on the crystal's structure and ground state.", "Its volume ends 8% smaller than in the measured structure from which it began. The calculation leaves out thermal and zero-point expansion."]}, "run_times": {"this_property": ["r²SCAN+rVV10 relaxation in a fixed cell, 11 runs (38 atoms, 112 k-points): from 24 s (1 step) to 1.8 min (9 steps) on 16 vCPUs (Intel Xeon), summing to 9.1 min.", "r²SCAN+rVV10 single point with band energies, 3 runs (38 atoms, 36 k-points, bands at 80 k-points): 14 to 16 s each on 16 vCPUs (Intel Xeon), summing to 45 s.", "Together these used 2.6 vCPU-hours."]}}